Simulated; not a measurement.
{"formula": "Pd2ZrAl", "space_group": "Fm-3m", "property": "relaxed structure and ground state", "method": {"name": "OFR2", "program": "VASP 6.6.1", "in_general": "The crystal is relaxed with density functional theory in VASP, a plane-wave PAW code, using OFR2, a meta-GGA functional that takes the density's Laplacian in place of the orbitals' kinetic energy, with spin. DFT starts from a learned potential's guess (PET-MAD or PET-OMat) where that lies near the starting structure, and from the starting structure too where the guess goes far. A few collinear magnetic orders are tried wherever a moment survives, and the relaxation keeps the starting symmetry unless such an order lowers it. All this is at 0 K, for perfectly ordered crystals, without zero-point energy, spin–orbit coupling, a Hubbard U or long-range dispersion forces. VASP gives the energies, forces and stresses, and our own optimiser moves the atoms and the cell, with the stress corrected for the finite cutoff. In our tests 14 of 17 magnets with up to four atoms gave a result, for 4 to 38 core-hours each, and most larger ones hadn't after three hours on 16 CPUs. Its stress missed its energy's slope by enough to move the volumes of elemental H, Mn and Fe by 4 to 5%, and its forces on Zr were noisy by up to 0.08 eV/Å. Two elements that it doesn't take here converged in it to energies that seem too low by over 0.1 eV per atom, and a compound could do the same.", "caveats": ["In our tests this functional took one or more elements, which it isn't run on, to energies that seem too low by over 0.1 eV per atom. A compound could do the same."]}, "structure": {"cell": {"a": 6.396}, "sites": [["Pd", "8c", 0.25, 0.25, 0.25], ["Zr", "4a", 0, 0, 0], ["Al", "4b", 0.5, 0.5, 0.5]], "relaxed_in": "OFR2", "starting_structure": "a calculated one from the Materials Project", "before_relaxation": {"space_group": "Fm-3m", "cell": {"a": 6.425}, "sites": [["Pd", "8c", 0.25, 0.25, 0.25], ["Zr", "4a", 0, 0, 0], ["Al", "4b", 0.5, 0.5, 0.5]]}}, "values": {"volume_Å3_per_atom": 16.36, "density_g_per_cm3": 8.4, "formation_energy_eV_per_atom": -0.815, "band_gap_eV": 0.0, "magnetic_order": "none"}, "notes_on_the_results": {"notes": ["Relaxed Pd₂ZrAl: space group Fm-3m, 4 atoms in the primitive cell, 16.36 Å³ per atom, 8.40 g/cm³", "Neighbours: Pd has 4 Zr at 2.77 Å, 4 Al at 2.77 Å and 6 Pd at 3.20 Å. Zr has 8 Pd at 2.77 Å and 6 Al at 3.20 Å. Al has 8 Pd at 2.77 Å and 6 Zr at 3.20 Å.", "Formation energy: −0.815 eV per atom, from fcc Pd (space group Fm-3m, ferromagnetic in OFR2, unlike the real metal), hcp Zr (space group P6_3/mmc) and fcc Al (space group Fm-3m).", "Magnetism: no moments. No lower state came from starting with parallel spins.", "Band gap (OFR2): none, so it is a metal. The density of states at the Fermi level, averaged over about 0.1 eV, is 0.67 per eV per atom."]}, "run_times": {"this_calculation": ["VASP, OFR2 single point, 3 runs (4 atoms, light settings): from 11 min (7×7×7 k-mesh) to 19 min (7×7×7 k-mesh, spin-polarised) on 4 vCPUs, summing to 47 min.", "The learned potential PET-OMat, finite-difference Hessian to precondition DFT's relaxation, 2 runs (4 atoms): 8 to 9 s each on 4 vCPUs.", "VASP, OFR2 relaxation (4 atoms, 7×7×7 k-mesh, 3 steps): 5.0 min on 4 vCPUs (AMD EPYC).", "VASP, OFR2 relaxation (4 atoms, 12×12×12 k-mesh, 4 steps): 13 min on 16 vCPUs (AMD EPYC).", "VASP, OFR2 single point with band energies (4 atoms, 9×9×9 k-mesh, bands at 72 k-points): 11 min on 4 vCPUs (AMD EPYC).", "Together these used 7.8 vCPU-hours."]}}